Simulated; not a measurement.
{"formula": "YInTe2", "space_group": "Pmmn", "property": "effective masses", "method": {"name": "r²SCAN+rVV10 without spin–orbit coupling or phonons, as the bare bands' conductivity masses, averaged over each edge's carriers at 300 K", "program": "The DFT code and BoltzTraP2 26.3.1", "known_error": "Our tests don't cover masses that fail their checks, or that are from a gap under 0.1 eV."}, "caution": "Some of these results are doubtful; see the notes after them.", "structure": {"origin_choice": 2, "cell": {"a": 4.325, "b": 6.375, "c": 9.562}, "sites": [["Y", "2a", 0.25, 0.25, 0.1175], ["In", "2a", 0.25, 0.25, 0.6057], ["Te", "2b", 0.25, 0.75, 0.1164], ["Te", "2b", 0.25, 0.75, 0.6624]], "relaxed_in": "r²SCAN+rVV10", "starting_structure": "a calculated one from the Alexandria database"}, "values": {"electron_mass_mₑ": null, "hole_mass_mₑ": null}, "ground_state": {"method": "r²SCAN+rVV10", "program": "dft", "energy_above_hull_meV_per_atom": 61, "magnetic_order": "none"}, "notes_on_the_results": {"notes": ["Carrier masses, by BoltzTraP2 on the DFT code's bands in r²SCAN+rVV10 without spin–orbit coupling, whose gap is 0.10 eV. They are averaged over the carriers in all of a band edge's valleys at 300 K, with one relaxation time. Below, k is in the reciprocal axes of the conventional cell. The figures in these notes are only a guide, and aren't given as values.", "Electrons, whose edge lies at a point near k = (0.48, 0, 0): 0.35 mₑ along b, 0.59 along a and 1.37 along c, with a harmonic mean of 0.57. Their density-of-states mass, with all bands and valleys, is 1.07 mₑ. At the edge's own wavevector, the next band lies 0.03 eV higher. Among the states within 0.1 eV of the edge, that vertical distance falls to zero.", "Holes, whose edge lies at the zone-boundary point k = (0, 0, 0.5): 0.19 mₑ along c, 0.37 along a and 0.54 along b, with a harmonic mean of 0.30. Their density-of-states mass, with all bands and valleys, is 0.42 mₑ. At the edge's own wavevector, the next band lies 1.14 eV lower. Among the states within 0.1 eV of the edge, that vertical distance falls to about 0.06 eV.", "With a gap under 0.1 eV the masses are unsure, since a slight error in the levels could close it, or change a light mass greatly.", "The remaining notes are on the crystal's structure and ground state.", "Another structure of this formula, one built by analogy with a form of TlYTe₂, in space group R-3m, lies 42 meV per atom below the crystal.", "In r²SCAN+rVV10, a gap as narrow as this crystal's is often half the real one, or less."]}, "run_times": {"this_property": ["r²SCAN+rVV10 single point with band energies, 2 runs (8 atoms, 96 k-points): 7 s (bands at 1 k-point) and 9 s (bands at 48 k-points) on 4 vCPUs (AMD EPYC).", "r²SCAN+rVV10 single point with band energies, 5 runs (8 atoms, 96 k-points): from 6 s (bands at 255 k-points) to 18 s (bands at 320 k-points) on 16 vCPUs, summing to 57 s.", "BoltzTraP2, band interpolation and Boltzmann transport (8 atoms, 4 bands, 755 irreducible k-points): 21 s on 4 vCPUs (AMD EPYC).", "Together these used 18 vCPU-minutes."]}}